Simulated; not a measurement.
{"formula": "WTe2", "space_group": "Pmn2_1", "property": "relaxed structure and ground state", "method": {"name": "revPBE+D3", "program": "dft", "in_general": "The crystal is relaxed with density functional theory in a plane-wave PAW code, using revPBE+D3, with spin. That is revPBE, a GGA functional, with the D3(BJ) correction for dispersion forces. DFT starts from a learned potential's guess (PET-MAD or PET-OMat) where that lies near the starting structure, and from the starting structure too where the guess goes far. A few collinear magnetic orders are tried wherever a moment survives, and the relaxation keeps the starting symmetry unless such an order lowers it. All this is at 0 K, for perfectly ordered crystals, without zero-point energy, spin–orbit coupling or a Hubbard U."}, "structure": {"cell": {"a": 3.471, "b": 6.243, "c": 13.163}, "sites": [["W", "2a", 0, 0.0334, 0], ["W", "2a", 0, 0.6104, 0.4838], ["Te", "2a", 0, 0.216, 0.3828], ["Te", "2a", 0, 0.2928, 0.833], ["Te", "2a", 0, 0.6385, 0.1006], ["Te", "2a", 0, 0.8638, 0.6509]], "relaxed_in": "revPBE+D3", "starting_structure": "a calculated one from the Materials Project", "before_relaxation": {"space_group": "Pmn2_1", "cell": {"a": 3.519, "b": 6.302, "c": 15.006}, "sites": [["W", "2a", 0, 0.044, 0], ["W", "2a", 0, 0.6004, 0.4856], ["Te", "2a", 0, 0.2042, 0.3955], ["Te", "2a", 0, 0.3027, 0.8545], ["Te", "2a", 0, 0.648, 0.0901], ["Te", "2a", 0, 0.8577, 0.6312]]}}, "values": {"volume_Å3_per_atom": 23.77, "density_g_per_cm3": 10.22, "formation_energy_eV_per_atom": -0.082, "band_gap_eV": 0.0, "magnetic_order": "none"}, "notes_on_the_results": {"notes": ["Relaxed WTe₂: space group Pmn2_1, 12 atoms in the primitive cell, 23.77 Å³ per atom, 10.22 g/cm³", "Neighbours: W1 has 6 Te (2 at 2.71, 1 at 2.73 and 3 at 2.80 Å) and 4 W (2 at 2.83 and 2 at 3.47 Å) [WTe₆ octahedron, angles 77 to 117°]. W2 has 6 Te (3 at 2.71, 2 at 2.79 and 1 at 2.80 Å) and 4 W (2 at 2.83 and 2 at 3.47 Å) [WTe₆ octahedron, angles 77 to 118°]. Te1 has 3 W at 2.80 Å. Te2 has 3 W (2 at 2.71 and 1 at 2.73 Å). Te3 has 3 W (2 at 2.79 and 1 at 2.80 Å). Te4 has 3 W at 2.71 Å.", "The strongest bonds, judged by their lengths, form layers, and the shortest contact between those is Te–Te at 3.54 Å.", "Formation energy: −0.082 eV per atom, from bcc W (space group Im-3m) and trigonal Te (space group P3_121).", "Magnetism: no moments. No lower state came from starting with parallel spins.", "Band gap (revPBE+D3): none, as the valence and conduction bands overlap, by at least 0.53 eV. The density of states at the Fermi level, averaged over about 0.1 eV, is 0.21 per eV per atom."]}, "run_times": {"this_calculation": ["revPBE+D3 single point, 4 runs (12 atoms): from 13 s (112 k-points, light settings) to 27 s (112 k-points, spin-polarised, light settings) on 4 vCPUs (AMD EPYC), summing to 79 s.", "revPBE+D3 relaxation, 3 runs (12 atoms): from 14 s (128 k-points, 7 steps) to 31 s (120 k-points, 10 steps) on 16 vCPUs (AMD EPYC), summing to 71 s.", "revPBE+D3 single point with band energies, 2 runs (12 atoms, 160 k-points): 23 s (bands at 162 k-points) and 48 s (bands at 495 k-points) on 16 vCPUs (AMD EPYC).", "revPBE+D3 single point with band energies, 2 runs (12 atoms, 160 k-points): 20 s (bands at 20 k-points) and 28 s (bands at 7 k-points) on 4 vCPUs (AMD EPYC).", "s-dftd3, D3 dispersion energies at several volumes (12 atoms): 1 s on 4 vCPUs (AMD EPYC).", "Together these used 46 vCPU-minutes."]}}